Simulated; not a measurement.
{"formula": "AgMg2InSe4", "space_group": "I-42m", "property": "point defect", "of": {"defect": "Al on Mg's site"}, "method": {"name": "r²SCAN+rVV10 supercell at one k-point, searched from several starting structures in PBEsol, corrected for its size, and set against HSE06's band edges", "program": "VASP 6.6.1, with our DFT code for the band edges and the permittivity, and pydefect 0.10.1 for the correction", "known_error": "Twenty donors' levels were 0.15 eV from measured ones on average, but the seven deeper than 0.1 eV were 0.4 off and the worst 1.4; formation energies were 0.5 eV off for Schottky and Frenkel pairs, nearly all in halides, and a like calculation of neutral oxygen vacancies was 0.8 eV off."}, "notes": ["Charges from +1 to −1 were calculated, in a supercell of 48 atoms whose images lie 11.2 Å apart. There, at one mean-value k-point, away from Γ, VASP relaxed nine defect structures with PBEsol, and then, with r²SCAN+rVV10, the best at each charge that the defect held. A relaxation stops, often at its first step in the second functional, once it is predicted to gain under 4 meV more in the first or 8 meV in the second, and that gain is counted. One that runs out of steps may have up to 50 meV left. The size correction (after Kumagai and Oba) uses a static permittivity of 8.0 to 8.3 by axis.", "Only the nearest neighbours are listed, so longer bonds may be left out.", "The remaining notes are on the crystal's structure and ground state.", "r²SCAN+rVV10 puts Cu's and Ag's filled d levels too high, so such a compound's gap is typically 0.6 to 1.1 eV too narrow, and can close."], "structure": {"cell": {"a": 6.051, "c": 11.708}, "sites": [["Ag", "2a", 0, 0, 0], ["Mg", "4d", 0, 0.5, 0.25], ["In", "2b", 0, 0, 0.5], ["Se", "8i", 0.2457, 0.2457, 0.371]], "relaxed_in": "r²SCAN+rVV10", "starting_structure": "a calculated one from the Alexandria database"}, "values": {"host_band_gap_eV": 2.21, "stable_charges": [1, 0], "transition_levels": [{"charges": "+1/0", "above_valence_band_eV": 2.18, "below_conduction_band_eV": 0.04, "kind": "shallow donor"}], "formation_energy_with_fermi_level_at_valence_band_top_eV": {"+1": -1.04, "0": 1.14, "-1": 4.0}, "formation_energy_with_fermi_level_in_mid_gap_eV": 0.07, "growth_for_these_energies": {"favours_the_defect": "most", "chemical_potentials_from_elements_at_0_K_eV": {"Al": -1.77, "Mg": -2.41}, "in_equilibrium_with": ["the phases into which the crystal would decompose, in its place", "elemental Ag", "solid MgSe from the Materials Project", "solid AgAlSe₂ from the Materials Project", "solid MgIn₂Se₄ from the Materials Project"]}}, "ground_state": {"method": "r²SCAN+rVV10", "program": "our DFT code", "energy_above_hull_meV_per_atom": 17, "magnetic_order": "none"}, "notes_on_the_results": {"notes": ["Aligned by the mean electrostatic potential, HSE06's valence-band top lies 0.37 eV below r²SCAN+rVV10's, and its conduction-band bottom 0.17 eV above r²SCAN+rVV10's, whose gap is 1.67 eV with the supercell's settings. Unless it is said below, a deep level stays put while those edges move, so its depth changes by that edge's shift.", "The level (+1/0) is shallow: no deeper state of its electron was found by a search that began in PBEsol, and a hydrogen-like model with a calculated band mass of 0.18 free-electron masses binds it by roughly 0.037 eV. No negative state was found to be stable in the gap (though the crossing (+1/−1) lies only 0.31 eV inside the conduction band).", "At a charge of +1, it has 4 Se at 2.42 Å, where Mg had 4 Se at 2.57 Å.", "At a charge of −1 it or the atoms near it can rearrange, but the best such structure that was found misses being stable by 0.65 eV where it comes nearest: it has 4 Se at 2.31 to 2.46 Å, where Mg had 4 Se at 2.57 Å, and one In atom has moved 1.0 Å off its site.", "These energies put the crystal 17 meV per atom above its competing phases of other formulas, which is within the functional's error, so it is taken as level with them, which narrows the chemical potentials' range or fixes them.", "At a charge of −1 the extra electrons spread widely from each of the search's usual starting structures that settled in PBEsol, whose conduction band lies too low. So three distorted starting structures were relaxed again at a k-point where that band lies 0.46 eV higher. The lowest structure that kept those electrons localised was relaxed in r²SCAN+rVV10 at the usual k-point, and kept them there too.", "With the Fermi level less than 1.04 eV above the valence-band top its energy is below zero, so it would form until it had pushed the Fermi level back."]}, "run_times": {"this_property": ["Our DFT code, r²SCAN single point, 2 runs (8 atoms): 8 s (75 k-points) and 13 s (200 k-points) on 4 vCPUs (AMD EPYC).", "Our DFT code, r²SCAN single point with band energies, 3 runs (8 atoms): from 8 s (75 k-points, bands at 3 k-points) to 15 s (75 k-points, bands at 49 k-points) on 4 vCPUs (AMD EPYC), summing to 34 s.", "Our DFT code, HSE06 single point (8 atoms, 75 k-points): 34 s on 16 vCPUs (AMD EPYC).", "Our DFT code, r²SCAN DFPT Γ-point phonons, permittivity and Born charges with their ground state (8 atoms, 75 k-points, further k-points of its own for the field's response): 42 s on 16 vCPUs (AMD EPYC).", "pydefect, finite-size charge corrections, 12 runs: 2 to 3 s each on 4 vCPUs (AMD EPYC), summing to 33 s.", "Its runs, timed or not, include those on the perfect crystal, and any on an element, but not those behind its hull of competing phases."]}}